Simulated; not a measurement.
{"formula": "Ti3TeO8", "space_group": "P1", "property": "Bader charges", "method": {"name": "r²SCAN, with Bader's analysis of the density", "program": "our DFT code", "known_error": "In our tests on over 100 crystals, our DFT code's and VASP's mean charges of an element differed by 0.01 e in the median, and by about 0.3 e at most, in perchlorates, where our DFT code's match a calculation with all the electrons."}, "notes": ["Sites are numbered by element in the order of the structure's list, and are given only where an element's atoms differ by 0.05 e or more.", "A Bader charge is not an oxidation state: in a salt it's usually smaller, and in an alloy it also counts how the atoms share the space.", "Our own script averages the atoms' charges, and gives any maximum of the density on a bond between two like atoms of a non-metal or metalloid to those atoms.", "The values leave out spin–orbit coupling.", "The remaining notes are on the crystal's structure and ground state.", "In a wide-gap oxide of Ti, V, Nb, Ta, Mo or W, the gap in r²SCAN is typically 0 to 15% below the measured edge of absorption, by our tests."], "structure": {"cell": {"a": 5.385, "b": 5.452, "c": 7.682, "alpha": 84.19, "beta": 85.38, "gamma": 76.59}, "sites": [["Ti", "1a", 0, 0, 0], ["Ti", "1a", 0.1795, 0.4974, 0.7524], ["Ti", "1a", 0.4777, 1.0038, 0.2561], ["Te", "1a", 0.7536, 0.4003, 0.4919], ["O", "1a", 0.0982, 0.1935, 0.8117], ["O", "1a", 0.0973, 0.678, 0.9435], ["O", "1a", 0.1498, 0.0395, 0.1947], ["O", "1a", 0.5214, 0.4858, 0.6837], ["O", "1a", 0.4903, 0.2165, 0.4125], ["O", "1a", 0.6211, 0.6725, 0.3305], ["O", "1a", 0.6591, 0.0794, 0.0567], ["O", "1a", 0.971, 0.624, 0.5826]], "relaxed_in": "r²SCAN", "starting_structure": "a calculated one from the Alexandria database"}, "values": {"mean_charges_e": {"Ti": 2.28, "Te": 2.51, "O": -1.17}, "charges_of_unlike_sites_e": {"O1": -1.17, "O2": -1.15, "O3": -1.17, "O4": -1.2, "O5": -1.17, "O6": -1.21, "O7": -1.15, "O8": -1.14}, "mean_basin_volumes_Å3": {"Ti": 8.6, "Te": 19.9, "O": 19.5}}, "ground_state": {"method": "r²SCAN", "program": "our DFT code", "energy_above_hull_meV_per_atom": 137, "magnetic_order": "none"}, "notes_on_the_results": {"notes": ["The basins leave out 7% of the cell, where the density is under 0.001 electrons per bohr³."]}, "run_times": {"this_property": ["Our DFT code, r²SCAN single point with Bader charges (12 atoms, 196 k-points): 14 s on 16 vCPUs (AMD EPYC)."]}}